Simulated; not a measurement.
{"property": "how strain changes a hop's barrier", "host": "hexagonal La2O3", "formula": "La2O3", "defect": "an interstitial Au", "symbol": "Au_i", "method": "Plane-wave PAW DFT, in a supercell of 120 sites with one k-point away from Γ, Gaussian smearing of 0.01 eV and no symmetry, at 0 K and without vibrations, dispersion or spin–orbit coupling. The starts are the lowest form and the highest saddle of the lowest path for long-range travel that a search with elastic bands had found in r²SCAN, without strain and with an older build. r²SCAN relaxed the atoms to 0.005 eV/Å without strain, and to 0.01 at each strain of the series. The saddle, to twice those forces, came from a minimum-mode search that tested its curvature and order once but not its ends, and was mostly followed by relaxations across that mode and our own Newton steps along it. HSE06 and PBEsol each moved the atoms again, without strain. Each method has its own lattice and elastic constants, and its cutoff's middle is 570 eV in r²SCAN, 510 eV in HSE06 and 510 eV in PBEsol. Each relaxed cell was searched for lower electronic states. A strained one starts from the unstrained structure and magnetic order, so another form may come lower under strain. Dipoles come from the stress less the perfect supercell's, averaged over the defect's own symmetry. Charged formation energies have Kumagai and Oba's correction, with r²SCAN's static permittivity and its slope in the strain. Their dipoles take the band edge's own slope, in place of the program's estimated offset. A barrier is a plain difference of energies.", "known_error": "This kind missed its check against measurements. The main methods missed five measured migration volumes, all small, by 93% of their mean size on average. Only one was in a host with a gap, germanium, where r²SCAN has the right sign but over twice the size. No saddle's anisotropy was checked. A migration volume can depend on the supercell's size, mostly in oxides and Ge. In r²SCAN a larger supercell changed 13 of 77 migration volumes by over 10% and 0.5 Å³, with a median of 19% among those. Ten of them were among the 32 in oxides, and two among the five in Ge.", "definitions": "Strain and stress are positive in tension. The conventional cell's a lies along x and its b in the plane of x and y, and tensors are listed as xx, yy, zz, yz, xz and xy. The elastic dipole is minus the formation energy's slope in the strain, with the atoms' chemical potentials fixed. The relaxation volume is that energy's slope in the pressure, where 1 Å³ is 6.24 meV/GPa. It's the crystal's change of volume at a fixed number of sites. An atom's listed neighbours are only its nearest, and may leave out bonds that are over about a tenth longer. A charged defect's values depend on where its electrons go, and have the Fermi level tied to the valence band's top unless they name the conduction band. Where a strain splits either edge, dipoles and slopes take its mean. In this host two valleys of the valence band's top are nearly level, so its slope is a blend of theirs. The barrier is the saddle's energy over the lowest form's, which needn't lie beside it, and leaves out the defect's formation. The migration dipole is the saddle's less the mean over the lowest form's orientations, and a positive migration volume means that pressure raises the barrier. Under biaxial strain the crystal is a film on the named plane with a free face, and under uniaxial stress a bar along the named direction with free sides, both by linear elasticity. Slopes are for the printed orientation under each equivalent plane or direction. The series takes at each sign the one that lowers the energy most, as if the defect could turn, and does so for the form and the saddle separately, so it gives the easiest copy of this hop, which needn't be enough for long-range travel. The barrier's slopes hold only while a strain splits the lowest form's orientations by less than kT.", "notes": ["The search for this path had a higher r²SCAN barrier in a larger supercell, so the barrier here, and any rate from it, probably depends on the cell's size.", "Another saddle on the path lay within 0.15 eV of this one, and could become the highest under strain.", "Another form lay within 0.15 eV of the lowest, and could fall below it under strain.", "This charge needn't be the stable one at a given Fermi level.", "Without strain, one such path runs only within one plane, or any equivalent one, and the search found none as low that spreads further."], "host_crystal": {"space_group": "P-3m1", "a_b_c_Å": {"r²SCAN": [3.935, 3.935, 6.127], "HSE06": [3.919, 3.919, 6.139], "PBEsol": [3.906, 3.906, 6.041]}, "volume_per_atom_Å3": {"r²SCAN": 16.43, "HSE06": 16.33, "PBEsol": 15.97}, "bulk_modulus_GPa": {"r²SCAN": 116, "HSE06": 117, "PBEsol": 117}, "elastic_constants_in_r²SCAN_GPa": {"C11": 212, "C12": 127, "C13": 85, "C14": 31, "C24": -31, "C33": 134, "C44": 64, "C56": 31, "C66": 43}, "band_gap_eV": {"r²SCAN": 4.23, "HSE06": 5.28, "PBEsol": 3.77}, "gap_under_pressure_meV_per_GPa": {"r²SCAN": 1.8, "HSE06": 5.2, "PBEsol": 2.1}}, "lowest_form": {"charge": 1, "net_spin_μB": 0, "structure_in_r²SCAN": {"point_group_within_0.1_Å": "-1", "in_words": "One Au lies between the sites, with 2 O at 2.00 Å and 2 La at 2.74 Å. One O has 1 Au at 2.00 Å, 2 La at 2.39 to 2.40 Å, 1 La at 2.58 Å and 1 La at 2.81 Å, and lies 0.82 Å from a site of O, which in the perfect crystal has 4 neighbours at a mean 2.39 Å. The host's other largest moves are La by 0.83 Å, O by 0.83 Å, La by 0.82 Å and O by 0.36 Å.", "nearest_atoms_Å": ["O -0.44 0.26 0.86", "Au 0.44 -0.26 -0.86", "O 1.33 -0.80 -2.57", "La -0.56 2.65 0.68", "La -2.58 -0.82 0.69", "La 1.74 -0.99 1.45", "La -0.85 0.46 -3.16", "La -0.56 0.32 3.67", "O 1.74 1.57 2.34"]}, "Bader_charges_and_volumes_in_r²SCAN": "Au +0.29 e and 22.0 Å³; O -1.22 e and 11.9 Å³; the perfect host's La +2.09 e and 18.8 Å³; the perfect host's O -1.39 e and 14.8 Å³", "elastic_dipole_eV": {"r²SCAN": [18.2, 14.4, 25.4, -4.7, 6.7, -2.2], "HSE06": [19.3, 15.6, 25.6, -4.7, 6.8, -2.1], "PBEsol": [19.1, 15.2, 24.3, -4.7, 6.7, -2.2]}, "relaxation_volume_Å3": {"r²SCAN": 30.5, "HSE06": 30.7, "PBEsol": 29.9}, "relaxation_volume_with_the_Fermi_level_at_the_conduction_band_Å3": {"r²SCAN": 30.8, "HSE06": 31.5, "PBEsol": 30.2}}, "saddle": {"charge": 1, "net_spin_μB": 0, "structure_in_r²SCAN": {"point_group_within_0.1_Å": "2", "in_words": "One Au lies between the sites, with 2 O at 2.21 to 2.22 Å, 2 O at 2.44 to 2.47 Å, 2 La at 2.82 to 2.83 Å and 2 La at 3.06 to 3.08 Å. One O has 1 Au at 2.22 Å, 3 La at 2.38 to 2.45 Å and 1 La at 2.88 Å, and lies 0.77 Å from a site of O, which in the perfect crystal has 4 neighbours at a mean 2.39 Å. The host's other largest moves are O by 0.75 Å, La by 0.66 Å, La by 0.63 Å and O by 0.37 Å.", "nearest_atoms_Å": ["O -0.71 -0.18 0.84", "Au 0.71 0.18 -0.84", "O 1.12 -1.26 -2.47", "La -2.78 -1.34 0.73", "La -0.85 2.20 0.86", "O -0.84 1.87 -1.68", "La 1.26 -1.56 1.32", "O 2.97 -0.33 0.02", "La -1.06 -0.26 -2.99", "La -0.83 -0.16 3.72", "O 1.43 1.12 2.40", "La 3.27 -0.22 -2.50"]}, "Bader_charges_and_volumes_in_r²SCAN": "Au +0.29 e and 19.1 Å³; O -1.25 e and 12.9 Å³", "elastic_dipole_eV": {"r²SCAN": [13.0, 12.3, 20.9, -0.9, 1.6, -0.7], "HSE06": [13.5, 13.1, 21.1, -1.0, 1.7, -0.3], "PBEsol": [14.2, 13.2, 20.0, -1.2, 2.0, -0.9]}, "relaxation_volume_Å3": {"r²SCAN": 24.8, "HSE06": 24.7, "PBEsol": 24.4}, "relaxation_volume_with_the_Fermi_level_at_the_conduction_band_Å3": {"r²SCAN": 25.1, "HSE06": 25.6, "PBEsol": 24.7}}, "hop": {"largest_moves_between_its_ends": "Au by (0.8, 1.3, 0.0) Å", "barrier_eV": {"r²SCAN": 0.42, "HSE06": 0.43, "PBEsol": 0.28}, "migration_dipole_eV": {"r²SCAN": [-3.3, -4.1, -4.5, -0.9, 1.6, -0.7], "HSE06": [-3.9, -4.3, -4.5, -1.0, 1.7, -0.3], "PBEsol": [-2.9, -3.9, -4.3, -1.2, 2.0, -0.9]}, "migration_volume_Å3": {"r²SCAN": -5.8, "HSE06": -6.0, "PBEsol": -5.4}, "slopes_of_the_barrier": {"meV_per_%_of_biaxial_strain": {"(0 0 1)": {"r²SCAN": 17, "HSE06": 28, "PBEsol": 13}}, "meV_per_%_of_strain_under_uniaxial_stress": {"[1 0 0], [0 1 0]": {"r²SCAN": -11, "HSE06": -8, "PBEsol": -14}, "[1 1 0]": {"r²SCAN": 31, "HSE06": 29, "PBEsol": 37}}}, "classical_rates_with_an_assumed_prefactor_of_1e13_per_s": {"at_400_°C": {"log10_of_hops_per_s": {"r²SCAN": 9.8, "HSE06": 9.8, "PBEsol": 10.9}, "factor_at_1_GPa_of_pressure": {"r²SCAN": 1.9, "HSE06": 1.9, "PBEsol": 1.8}, "range_of_the_methods_in_decades": 1.2}}}, "agreement_of_the_methods": "Each of the defect's volumes and slopes has 3 methods. Of the 8 that aren't close to zero, they agree on every sign, and their range is a median 7% of the largest size.", "series_in_r²SCAN": {"hydrostatic_pressure": {"volume_change_%": [-1.5, 0.0, 1.5], "pressure_GPa": [1.79, 0.0, -1.68], "lowest_form": {"mean_distance_from_Au_to_its_2_nearest_O_Å": [1.995, 2.001, 2.005]}, "saddle": {"mean_distance_from_Au_to_its_4_nearest_O_Å": [2.332, 2.338, 2.343]}, "barrier_eV": [0.361, 0.424, 0.486]}, "biaxial_strain_on_(0 0 1)": {"strain_%": [-2.0, -1.0, 0.0, 1.0, 2.0], "stress_GPa": [-5.02, -2.41, 0.0, 2.2, 4.2], "volume_change_per_unit_strain": 0.73, "lowest_form": {"mean_distance_from_Au_to_its_2_nearest_O_Å": [1.996, 1.999, 2.001, 2.002, 2.003]}, "saddle": {"mean_distance_from_Au_to_its_4_nearest_O_Å": [2.307, 2.322, 2.338, 2.355, 2.373]}, "barrier_eV": [0.394, 0.408, 0.424, 0.442, 0.466]}, "uniaxial_stress_along_[1 0 0]_unless_another_is_named": {"strain_%": [-1.0, 0.0, 1.0], "stress_GPa": [-0.89, 0.0, 0.87], "volume_change_per_unit_strain": 0.14, "lowest_form": {"direction": ["[1 1 0]", null, "[1 0 0]"], "mean_distance_from_Au_to_its_2_nearest_O_Å": [2.001, 2.001, 2.001]}, "saddle": {"direction": ["[1 1 0]", null, "[1 0 0]"], "mean_distance_from_Au_to_its_4_nearest_O_Å": [2.342, 2.338, 2.344]}, "barrier_eV": [0.51, 0.424, 0.473]}}, "run_times": ["r²SCAN relaxation and search for lower states of the perfect supercell, in the DFT code (120 atoms): 177 s on 8 vCPUs (AMD EPYC).", "r²SCAN relaxation and search for lower states, in the DFT code (121 atoms): 1,165 s on 8 vCPUs (Intel Xeon).", "r²SCAN relaxations and searches for lower states under strain of the perfect supercell, in the DFT code, 4 runs (120 atoms): 315 to 698 s each on 8 vCPUs (AMD EPYC).", "r²SCAN relaxations and searches for lower states under strain, in the DFT code (121 atoms): 6,391 s on 8 vCPUs (Intel Xeon).", "r²SCAN saddle search and search for lower states, in the DFT code (121 atoms): 1,107 s on 8 vCPUs (AMD EPYC 9755).", "r²SCAN saddle searches and searches for lower states under strain, in the DFT code (121 atoms): 8,110 s on 8 vCPUs (Intel Xeon).", "HSE06 relaxation and search for lower states of the perfect supercell, in the DFT code (120 atoms): 48 s on one H200.", "HSE06 relaxation and search for lower states, in the DFT code (121 atoms): 50 s on one H100.", "HSE06 saddle search and search for lower states, in the DFT code (121 atoms): 36 s on one H100.", "PBEsol relaxation and search for lower states of the perfect supercell, in the DFT code (120 atoms): 154 s on 8 vCPUs (AMD EPYC).", "PBEsol relaxation and search for lower states, in the DFT code (121 atoms): 299 s on 8 vCPUs (AMD EPYC 9755).", "PBEsol saddle search and search for lower states, in the DFT code (121 atoms): 416 s on 8 vCPUs (AMD EPYC 9755)."]}